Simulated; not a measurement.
{"formula": "C12H10Eu2O16", "space_group": "P-1", "property": "surface energy and band edges", "of": {"face": "(1 -1 0)", "termination": "H, with half a plane of O at 0.17 Å and H at 0.54 Å beneath it as cut"}, "method": {"name": "r²SCAN+rVV10 on a slab, with HSE06 for the band edges that are marked so", "program": "dft", "known_error": "Magnets with a gap are untested, and on ten faces of other crystals ionisation energies were on average 0.8 eV too low in r²SCAN and 0.4 eV off in HSE06, and up to 1.7 and 1.1 too low."}, "notes": ["The slab was started in the crystal's magnetic order, and no other was tried at the face.", "Its f electrons can settle in other orbitals than the crystal's, which isn't checked directly. In our tests that moved a metal's surface energy by about 0.1 J/m², and made an oxide's far too high.", "The band edges are the crystal's own, and leave out the face's states in the gap.", "The moments are sizes, for each element's outermost atoms, however deep those lie. Each is within a sphere whose radius is about 0.4 of its atom's shortest bond, so a change in that bond at the face changes the value by that alone.", "The cut isn't flat, but goes round some atoms.", "The cut breaks 2.4 Eu–O (2.44 Å) bonds per nm², besides 7.3 H···O (1.74 to 1.88 Å) hydrogen bonds, for the two new faces together.", "The slab's atoms weren't shaken in DFT, so any distortion that orders the orbitals at the face may have been missed. In our tests with a U on six faces whose ions have a choice of orbitals, shaking lowered two surface energies, by 12 and 23%.", "The slab is bare and stoichiometric. A learned potential (PET-OMat) chose its cut and starting positions, from which r²SCAN+rVV10 relaxed it, with its middle held. A reconstruction may have been missed.", "The remaining notes are on the crystal's structure and ground state.", "r²SCAN puts Eu's filled 4f levels too high, which narrows the gap of a compound of divalent Eu or closes it, and its volume can be 5% too small. It also binds trivalent Eu too weakly, by about 0.6 eV for each Eu atom beyond its usual error, in our test against measurement.", "Beside the open 4f shell of trivalent Ce, Eu or Yb, the gap in r²SCAN+rVV10 usually opens at the 4f levels, and was 4 to 8 times too narrow in our tests on five oxides.", "r²SCAN+rVV10 can choose the wrong magnetic order, or give one to a crystal that really has none."], "caution": "Some of these results are doubtful; see the notes after them.", "values": {"surface_energy_J_per_m2": 0.32, "ionisation_energy_eV": 7.03, "electron_affinity_eV": 6.75, "ionisation_energy_hse06_eV": 7.89, "electron_affinity_hse06_eV": 5.14, "gap_at_face_eV": 0.15, "filled_surface_states_above_valence_top_eV": 0.14, "tensile_surface_stress_averaged_over_directions_N_per_m": 0.5, "outer_atoms_move_out_from_slab_middle_A": {"H": -0.4}, "moment_within_spheres_of_topmost_atoms_μB": {"Eu": 6.02}, "their_moment_within_spheres_in_the_crystal_μB": {"Eu": 5.97}}, "structure": {"cell": {"a": 5.974, "b": 8.687, "c": 8.996, "alpha": 110.21, "beta": 111.67, "gamma": 90.86}, "sites": [["Eu", "2i", 0.2034, 0.1428, 0.3124], ["H", "2i", 0.0185, 0.163, 0.6027], ["H", "2i", 0.1602, 0.7692, 0.5316], ["H", "2i", 0.2936, 0.8627, 0.9712], ["H", "2i", 0.2504, 0.5075, 0.1679], ["H", "2i", 0.3084, 0.7673, 0.7895], ["C", "2i", 0.1897, 0.2041, 0.9337], ["C", "2i", 0.3572, 0.3547, 0.9693], ["C", "2i", 0.363, 0.5045, 0.0962], ["C", "2i", 0.3838, 0.5324, 0.5081], ["C", "2i", 0.4965, 0.3495, 0.8724], ["C", "2i", 0.4817, 0.8105, 0.2545], ["O", "2i", 0.0158, 0.8229, 0.5069], ["O", "2i", 0.0494, 0.1223, 0.778], ["O", "2i", 0.1903, 0.1675, 0.0566], ["O", "2i", 0.2029, 0.819, 0.8456], ["O", "2i", 0.187, 0.4362, 0.4211], ["O", "2i", 0.4199, 0.9261, 0.1995], ["O", "2i", 0.417, 0.6822, 0.6099], ["O", "2i", 0.4883, 0.1826, 0.5981]], "relaxed_in": "r²SCAN+rVV10", "starting_structure": "a measured one from the Crystallography Open Database", "slab": {"atoms": 200, "thickness_A": 24.6, "surface_cell": {"a": 9.0, "b": 9.84, "gamma": 112.6}}}, "ground_state": {"method": "r²SCAN+rVV10", "program": "dft", "energy_above_hull_meV_per_atom": 90, "magnetic_order": "ferromagnetic", "kind_of_order_is_decided_in_this_method": false}, "notes_on_the_results": {"notes": ["Relaxing moves H atoms by up to 1.5 Å, so the values are of a face that has rearranged, and may no longer end as it was cut.", "The remaining notes are on the crystal's structure and ground state.", "Its Eu has a moment of about 6 μB, which marks it as trivalent, or nearly so. The real trivalent ion has no moment in its ground state, since its orbital moment, which is left out here, cancels its spin. r²SCAN+rVV10 also puts its one empty majority-spin 4f level at or just above the Fermi level, which closes any real gap or makes it far too narrow.", "The magnetic order is undecided, since the lowest states are too close to rank with confidence.", "The gap depends on the order: in r²SCAN+rVV10 and on the same k-points, another state, with opposed spins and no net moment, has a gap that is 0.06 eV wider."]}, "run_times": {"this_property": ["The learned potential PET-OMat, first guess at the structure, which DFT may not use (40 atoms): 16 s on 4 vCPUs (AMD EPYC).", "The learned potential PET-OMat, screening and relaxations of candidate slabs, 5 runs: from 9 s (at most 96 atoms) to 22 min (at most 200 atoms, 10 faces) on 16 vCPUs (AMD EPYC), summing to 41 min.", "r²SCAN+rVV10 relaxation in a fixed cell, 6 runs (spin-polarised, cell with vacuum): from 1.8 min (80 atoms, 12 k-points, 7 steps) to 11 min (120 atoms, 35 k-points, 9 steps) on 16 vCPUs (AMD EPYC), summing to 46 min.", "r²SCAN+rVV10 single point, 10 runs (spin-polarised): from 34 s (40 atoms, 84 k-points) to 6.6 min (120 atoms, 70 k-points, cell with vacuum) on 16 vCPUs (AMD EPYC), summing to 29 min.", "r²SCAN+rVV10 single point with band energies, 4 runs (spin-polarised): from 17 s (40 atoms, 24 k-points, bands at 1 k-point) to 9.1 min (120 atoms, 70 k-points, bands at 29 k-points, cell with vacuum) on 16 vCPUs (AMD EPYC), summing to 18 min.", "HSE06 single point with band energies (40 atoms, 24 k-points, bands at 6 k-points, spin-polarised): 2.1 min on 16 vCPUs (AMD EPYC).", "HSE06 single point, 2 runs (spin-polarised, cell with vacuum): 7.6 min (120 atoms, 4 k-points) and 11 min (80 atoms, 12 k-points) on 16 vCPUs (AMD EPYC).", "Together these used 41 vCPU-hours.", "These runs were for 3 cuts of its faces together."]}}